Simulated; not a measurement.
{"formula": "Y5MgCu4", "space_group": "P4/mmm", "property": "surface energy and work function", "of": {"face": "(1 0 1)", "termination": "half a plane of YMg, with Y at 0.64 Å beneath it as cut"}, "method": {"name": "r²SCAN on a slab", "program": "dft", "known_error": "In our r²SCAN tests, work functions were 0.2 eV too low on average and up to 0.7 (37 faces of 16 crystals), and five elements' mean surface energies within 21% of measurement; compounds' are untested."}, "notes": ["The surface stress is rough: in our test on one face of a metal, it went from 0.8 to 1.9 N/m with the mesh and the thickness.", "The cut leaves half of one plane on each side, and a face that ends in a whole plane can have very different values.", "The cut breaks 24.6 Y–Cu (2.96 to 3.03 Å), 10.8 Y–Y (3.45 to 3.48 Å), 6.2 Cu–Cu (3.48 Å), 6.2 Y–Mg (3.38 Å) and 3.1 Mg–Mg (3.48 Å) bonds per nm², for the two new faces together.", "The slab is bare and stoichiometric. A learned potential (PET-OMat) chose its cut and starting positions, from which r²SCAN relaxed it, with its middle held. A reconstruction may have been missed, and no other thickness was tried."], "values": {"surface_energy_J_per_m2": 1.45, "work_function_eV": 3.33, "tensile_surface_stress_averaged_over_directions_N_per_m": 0.7, "outer_atoms_move_out_from_slab_middle_A": {"Y": -0.17, "Mg": -0.15}}, "structure": {"cell": {"a": 3.478, "c": 18.374}, "sites": [["Y", "1a", 0, 0, 0], ["Y", "2g", 0, 0, 0.1879], ["Y", "2g", 0, 0, 0.3737], ["Mg", "1d", 0.5, 0.5, 0.5], ["Cu", "2h", 0.5, 0.5, 0.0935], ["Cu", "2h", 0.5, 0.5, 0.2845]], "relaxed_in": "r²SCAN", "starting_structure": "a calculated one from the Alexandria database", "slab": {"atoms": 60, "thickness_A": 10.3, "surface_cell": {"a": 6.96, "b": 18.7, "gamma": 90.0}}}, "ground_state": {"method": "r²SCAN", "program": "dft", "energy_above_hull_meV_per_atom": 22, "magnetic_order": "none"}, "notes_on_the_results": {"notes": ["Another cut of this face gives 1.4 J/m²."]}, "run_times": {"this_property": ["The learned potential PET-OMat, first guess at the structure, which DFT may not use (10 atoms): 9 s on 4 vCPUs (AMD EPYC).", "The learned potential PET-OMat, screening and relaxations of candidate slabs, 3 runs (at most 112 atoms): from 24 s (1 face) to 4.4 min (15 faces) on 16 vCPUs (AMD EPYC), summing to 6.0 min.", "r²SCAN relaxation in a fixed cell, 5 runs (cell with vacuum): from 21 s (10 atoms, 121 k-points, 4 steps) to 7.1 min (60 atoms, 12 k-points, 7 steps) on 16 vCPUs (Intel Xeon), summing to 13 min.", "r²SCAN single point (10 atoms, 256 k-points, cell with vacuum): 47 s on 4 vCPUs (Intel Xeon).", "r²SCAN single point, 8 runs: from 9 s (10 atoms, 1,024 k-points) to 3.9 min (60 atoms, 24 k-points, cell with vacuum) on 16 vCPUs, summing to 10 min.", "Together these used 7.8 vCPU-hours.", "These runs were for 5 cuts of its faces together."]}}